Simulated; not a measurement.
{"formula": "FrCuFeF6", "space_group": "P1", "property": "orbital make-up of the electronic states", "method": {"name": "r²SCAN+U (U = 2.5 eV on Fe), with Löwdin's projections of the states", "program": "our DFT code", "known_error": "In our tests on eleven compounds of Cr to Ni, VASP's U, which acts on other orbitals than our DFT code's, gave the d states 1 to 9 points more of the valence edge, in one made the lowest empty state another band's, and moved the d states' centre up by up to 0.4 eV and the anion's p down by up to 0.6 in the five where those were compared, while another choice of orbitals often changes a share by 10 to 60% of itself."}, "notes": ["Our DFT code projects the states on free atoms' orbitals, made orthogonal by Löwdin's method, and our own script averages over energy, so counts and shares are approximate.", "A shell's centre is the mean energy of the middle 80% of its filled states, over all its element's atoms, and its marks are the means around their 10% and 90% points. Its count includes its share of the bonds, so a formally empty shell has one too.", "What a shell has below the lowest energy that is counted, as in the 2s bands of N, O and F, is left out, so its count can be short.", "Energies are from the valence-band top, and states are counted down to −12 eV. A shell may have gaps between its marks, so its centre is a mean and needn't be a level. Weight in a distant band can pull a mark far out, and the centre too.", "The U lowers the filled states of the shell that it acts on and raises the empty ones, so these figures depend on its size.", "The shares of the highest filled and the lowest empty state are means over any states that are degenerate with them. Those within 0.3 eV can differ, since a flatter band nearby can outweigh that state.", "The rest of the states lies in shells that aren't named, such as most elements' outer s, or in no orbital, as between the atoms. Most metals' empty p shells aren't projected on, so their neighbours' counts and shares take in part of that weight.", "The values leave out spin–orbit coupling.", "The remaining notes are on the crystal's structure and ground state.", "The crystal's structure is within 0.1 Å of space group C2/m.", "Nearly all the compounds of Fr from which the hull is built are copies of like elements' compounds, so a missing competing phase is likelier than usual.", "r²SCAN+U can choose the wrong magnetic order, or give one to a crystal that really has none."], "caution": "The crystal's structure or ground state is in some doubt; see the notes after the results.", "structure": {"cell": {"a": 7.148, "b": 7.25, "c": 7.523, "alpha": 118.26, "beta": 90.28, "gamma": 119.28}, "sites": [["Fr", "1a", 0, 0, 0], ["Fr", "1a", 0.238, 0.4783, 0.7317], ["Cu", "1a", 0.1205, 0.7409, 0.3661], ["Cu", "1a", 0.6189, 0.7411, 0.3662], ["Fe", "1a", 0.6198, 0.2409, 0.8661], ["Fe", "1a", 0.6203, 0.2418, 0.3664], ["F", "1a", 0.3047, 0.6134, 0.3028], ["F", "1a", 0.3071, 0.0042, 0.3076], ["F", "1a", 0.3074, 0.9933, 0.702], ["F", "1a", 0.5469, 0.481, 0.0239], ["F", "1a", 0.5494, 0.4857, 0.4256], ["F", "1a", 0.5624, 0.1246, 0.0662], ["F", "1a", 0.6773, 0.3577, 0.6665], ["F", "1a", 0.6901, 0.9965, 0.3073], ["F", "1a", 0.6927, 0.0007, 0.7076], ["F", "1a", 0.9305, 0.8598, 0.4238], ["F", "1a", 0.9321, 0.4882, 0.0295], ["F", "1a", 0.9345, 0.478, 0.4271]], "relaxed_in": "r²SCAN+U (U = 2.5 eV on Fe)", "starting_structure": "a guess, made by putting other elements into another crystal's structure, with its cell estimated from like compounds, by learned potentials and a fit to DFT's volumes"}, "values": {"filled_shells": {"Cu 3d": {"electrons_per_atom": 9.1, "centre_eV": -2.09, "lower_mark_eV": -5.1, "upper_mark_eV": -0.5}, "Fe 3d": {"electrons_per_atom": 5.5, "centre_eV": -6.88, "lower_mark_eV": -8.4, "upper_mark_eV": -3.1}, "F 2p": {"electrons_per_atom": 5.7, "centre_eV": -4.23, "lower_mark_eV": -6.5, "upper_mark_eV": -2.5}}, "shares_within_0.3_eV_of_the_valence_band_top_percent": {"Cu 3d": 76, "F 2p": 19, "Fe 3d": 2, "the rest": 3}, "shares_within_0.3_eV_of_the_conduction_band_bottom_percent": {"Cu 3d": 77, "F 2p": 17, "Fe 3d": 2, "the rest": 4}, "shares_of_the_highest_filled_state_percent": {"Cu 3d": 75, "F 2p": 21, "Fe 3d": 1, "the rest": 3}, "shares_of_the_lowest_empty_state_percent": {"Cu 3d": 77, "F 2p": 16, "Fe 3d": 4, "the rest": 4}}, "ground_state": {"method": "r²SCAN+U", "program": "our DFT code", "energy_above_hull_meV_per_atom": 0, "magnetic_order": "antiferromagnetic"}, "notes_on_the_results": {"notes": ["The remaining notes are on the crystal's structure and ground state.", "The crystal's relaxation began in space group Imma with 18 atoms in the primitive cell, and didn't keep that symmetry.", "The crystal has moments on Cu, which has no U, and in our tests on such compounds the gap in r²SCAN+U was typically a third of HSE06's."]}, "run_times": {"this_property": ["Our DFT code, r²SCAN+U single point with density of states (36 atoms, 48 k-points, 405-point k-mesh for the density of states, spin-polarised): 25 min on 16 vCPUs (Intel Xeon)."]}}